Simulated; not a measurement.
{"formula": "SrSnO3", "space_group": "Cmcm", "property": "point defect", "of": {"defect": "Sr vacancy"}, "method": {"name": "HSE06 supercell at one k-point, with the atoms held where r²SCAN left them after a search in PBEsol, and corrected for its size", "program": "VASP 6.6.1, with our DFT code for the band gap and the permittivities, and pydefect 0.10.1 for the correction", "known_error": "This sort of defect wasn't checked systematically, but donors' levels deeper than 0.1 eV were 0.3 eV from measured ones on average, and anion vacancies' 0.5 eV; it binds localised holes less deeply than our study in r²SCAN, by up to 2 eV in the widest gaps."}, "notes": ["Charges from +4 to −2 were calculated, in a supercell of 50 atoms whose images lie 9.5 Å apart. There, at one mean-value k-point, away from Γ, VASP relaxed 48 defect structures with PBEsol, and then, with r²SCAN, the best at each charge that the defect held. A relaxation stops, often at its first step in the second functional, once it is predicted to gain under 4 meV more in the first or 8 meV in the second, and that gain is counted. One that runs out of steps may have up to 50 meV left. The size correction (after Kumagai and Oba) uses a static permittivity of 11.0 to 13.3 by axis.", "VASP then ran HSE06 on six of the defect's structures and on the perfect cell, with the atoms held. Those are the states that were stable in r²SCAN or might become so, and the hybrid hasn't tested any other charge. The valence-band top is the perfect cell's highest level, moved by r²SCAN's step from its k-point to the true top, and the gap of 4.1 eV is HSE06's by our DFT code. These values leave out spin–orbit coupling, which hardly changes the ground state's gap.", "At a charge of 0 or above, the vacancy's holes can bond the anions around it in many ways. So further starting structures brought those anions together, or moved one towards the empty site. The most promising new structures, if any, were also relaxed in r²SCAN, and count where it finds them clearly lower. A still lower one isn't ruled out.", "Only the nearest neighbours are listed, so longer bonds may be left out.", "The remaining notes are on the crystal's structure and ground state.", "The gap in r²SCAN is typically 20 to 30% too narrow, by our tests."], "caution": "Some of these results are doubtful; see the notes after them.", "structure": {"cell": {"a": 3.187, "b": 10.78, "c": 7.706}, "sites": [["Sr", "4c", 0, 0.2562, 0.25], ["Sn", "4a", 0, 0, 0], ["O", "4c", 0, 0.9337, 0.25], ["O", "8f", 0, 0.3748, 0.5489]], "relaxed_in": "r²SCAN", "starting_structure": "a calculated one from the Alexandria database"}, "values": {"host_band_gap_eV": 4.13, "stable_charges": [2, 0, -1, -2], "further_charges_may_be_stable": true, "transition_levels": [{"charges": "+2/0", "above_valence_band_eV": 0.81, "below_conduction_band_eV": 3.32}, {"charges": "0/-1", "above_valence_band_eV": 1.22, "below_conduction_band_eV": 2.91}, {"charges": "-1/-2", "above_valence_band_eV": 1.34, "below_conduction_band_eV": 2.79}]}, "ground_state": {"method": "r²SCAN", "program": "our DFT code", "energy_above_hull_meV_per_atom": 68, "magnetic_order": "none"}, "notes_on_the_results": {"notes": ["A hybrid can put a charge's structures and spins in another order than r²SCAN does, and tends to favour bonds between anions. So any other one that r²SCAN had relaxed was to be repeated too, if by r²SCAN's differences of energy it would come within 0.2 eV of being stable in HSE06, within 0.5 eV at a charge that HSE06 hadn't yet run, or within 0.8 eV where it has more such bonds than r²SCAN's choice. One such state at a charge of +3 was left out, since r²SCAN holds its carriers only loosely. It may be stable all the same. No other came so near.", "As the Fermi level rises through the gap, the defect's charge goes from +2 to 0, then −1, then −2. (+2/0) lies 0.81 eV above the valence-band top and 3.32 eV below the conduction-band bottom. It takes more than one electron at once (negative U), and there the charge +1 lies 0.34 eV higher. (0/−1) lies 1.22 eV above the valence-band top and 2.91 eV below the conduction-band bottom. (−1/−2) lies 1.34 eV above the valence-band top and 2.79 eV below the conduction-band bottom.", "At a charge of −2, its 8 nearest O (at first 2.49 to 2.63 Å away) move about 0.1 Å outwards. At a charge of −1, with one unpaired electron and 79% of the atoms' spin on one O, its 8 nearest O (at first 2.49 to 2.63 Å away) move about 0.1 Å outwards. At a charge of 0, its 8 nearest O (at first 2.49 to 2.63 Å away) move by up to 0.3 Å outwards and 0.4 Å inwards, and two O have formed a bond of 1.51 Å. At a charge of +2, one O atom nearby moves 1.9 Å towards the site, and then has 2 O at 1.47 to 1.51 Å.", "At a charge of +2, HSE06 leaves a force of 1.3 eV/Å, net of any in the perfect cell, on an atom, so that state might gain up to some tenths of an eV by relaxing. With self-interaction taken out, the study in r²SCAN traps a hole 1.78 eV from the valence-band top, at a charge of −1. Methods can differ by half an eV or more on such a carrier, even on one structure.", "Where this defect's charge is +2 or +1, an atom has left its site, or a carrier lies some way off, so the defect has no clear centre. The size correction's point charge is then put at whichever of several places, among the defect's parts, makes the correction largest. One point charge describes so extended a defect only roughly, so those energies and their levels are less sure.", "The study in r²SCAN has these doubts, which the hybrid hasn't tested. With the Fermi level at the valence-band top, Sn on Sr's site and a distant vacancy of Sn together may cost less, so there this vacancy may turn into such a pair.", "The charge −1 is stable by only 0.06 eV, which is within this method's error, so it may not be stable at all. In the study in r²SCAN, the last hole at a charge of +2 is bound hardly more deeply, if at all, than one that traps itself in the perfect crystal, which gains 0.78 eV with its self-interaction avoided. So it may belong or pass to the host, and that charge may not be stable. HSE06 often makes so wide a gap too narrow, by a few tenths of an eV or, in the widest, by over 2 eV, so levels may lie further from one edge or both than is given, and one just inside the true gap may be missed.", "The remaining notes are on the crystal's structure and ground state.", "The crystal lies 68 meV per atom above another structure of this formula, a measured one (COD 9014162) in space group Pnma."]}, "run_times": {"this_property": ["Our DFT code, r²SCAN single point (10 atoms, 80 k-points): 4 s on 4 vCPUs (AMD EPYC).", "Our DFT code, HSE06 single point with band energies (10 atoms, 48 k-points, bands at 1 k-point): 31 s on 16 vCPUs (Intel Xeon).", "Our DFT code, r²SCAN single point with band energies (10 atoms, 144 k-points, bands at 4 k-points): 9 s on 4 vCPUs (Intel Xeon).", "Our DFT code, r²SCAN DFPT Γ-point phonons, permittivity and Born charges with their ground state (10 atoms, 80 k-points, further k-points of its own for the field's response): 31 s on 16 vCPUs (Intel Xeon).", "pydefect, finite-size charge corrections, 58 runs: 1 to 3 s each on 4 vCPUs (AMD EPYC), summing to 99 s.", "Its runs, timed or not, include those on the perfect crystal, and the semilocal search for the defect's structures."]}}